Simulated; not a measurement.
{"formula": "Bi2Se3", "space_group": "R-3m", "property": "a dopant's or impurity's charge states, levels and formation energy", "of": {"defect": "Na on Bi's site"}, "series": ["Guests on Bi's site in Bi2Se3 (R-3m)", "Na on Bi's site in different crystals"], "results": {"r²SCAN+rVV10": {"method": {"name": "r²SCAN+rVV10 supercell at one k-point, searched from several starting structures in PBEsol, corrected for its size, and set against HSE06's band edges, with the energies of the states that are stable or nearly so from a larger supercell of 95 atoms at four k-points", "program": "VASP 6.6.1 for the supercells and the alignment of the band edges, and our DFT code for the host's permittivities, gap in HSE06 and competing phases, with our own scripts for the search, the relaxations and the size correction", "known_error": "As it's run here, against 16 measured levels of s and p elements on a site (12 in Si or Ge), this method was 0.09 eV off on average, or 7% of the gap (34% at worst), where guessing mid-gap is 31% off. That passed our mark. It gave no value for 2 more. For impurities of all sorts it missed our pass mark in Ge, since it lacked over a fifth of the levels and it often mistook the change from one guest to another: 29 levels were 24% of the gap off on average, and mostly too high. The tests of the method as it's run here weren't blind: the calculation, and our rules for which values count, were refined after results on those cases had been seen, though nothing was fitted to them. Formation energies were checked only for 8 interstitial 3d metals in Si, and were 0.43 eV (16%) from measured ones on average, and mostly too low.", "formation_energies": "They are VASP's, all raised by 0.01 eV, which is our DFT code's difference from it on single points at a charge of −2, each with its own elements. That is because VASP's PAW files here are lighter."}, "values": {"host_band_gap_in_HSE06_eV": 0.81, "stable_charges": [0, -1, -2], "transition_levels": [{"charges": "0/-1", "rests_on": "a hydrogen-like model with r²SCAN's band mass", "above_valence_band_eV": 0.0, "below_conduction_band_eV": 0.81, "kind": "shallow acceptor"}, {"charges": "-1/-2", "rests_on": "a hydrogen-like model with r²SCAN's band mass", "above_valence_band_eV": 0.01, "below_conduction_band_eV": 0.8, "kind": "shallow acceptor"}], "formation_energy_with_fermi_level_at_valence_band_top_eV": {"+2": 1.85, "0": 1.36, "-1": 1.36, "-2": 1.37}, "formation_energy_with_fermi_level_in_mid_gap_eV": 0.56, "growth_for_these_energies": {"favours_the_defect": "most", "chemical_potentials_from_elements_at_0_K_eV": {"Na": -2.33, "Bi": -1.09}, "in_equilibrium_with": ["elemental Se", "solid NaBiSe₂ from the Materials Project"]}}, "bader_charges": {"method": "Bader's partition of r²SCAN+rVV10's density in our DFT code, on VASP's structures and spins, in units of e. They are usually much smaller than formal charges.", "by_the_cell's_charge": {"−2": {"guest": 0.84, "atom_that_it_replaces": 1.11, "nearest_neighbours": [{"element": "Se", "count": 6, "mean_charge": -0.86, "in_the_perfect_crystal": -0.78}]}}}, "second_code": {"method": "Our DFT code repeated the stable states in r²SCAN+rVV10 as single points on VASP's structures and spins, with its own PAW files and its own energies of the elements. It then searched each for a lower electronic state, with the spin free and the atoms held. The structures, the band edges, any change in a larger supercell and any hydrogen-like estimate are taken from the first calculation, so those aren't checked.", "formation_energy_from_the_elements_in_mid_gap": {"VASP_eV": -0.69, "dft_eV": -0.68, "difference_as_percent": 1.7}, "search_by_charge": {"−2": "It found no state more than 0.05 eV lower."}}}, "HSE06": {"method": {"name": "HSE06 supercell at one k-point, with the atoms relaxed from where r²SCAN+rVV10 left them after a search in PBEsol, and corrected for its size, with r²SCAN+rVV10's changes of energy in a larger supercell of 95 atoms at four k-points", "program": "Our DFT code, after the semilocal runs in VASP 6.6.1, with our own scripts for the search, the relaxations and the size correction", "known_error": "As it's run here, against 18 measured levels of s and p elements on a site (13 in Si or Ge), this method was 0.08 eV off on average, or 9% of the gap (36% at worst), and mostly too high, where guessing mid-gap is 32% off. That passed our mark. For impurities of all sorts it missed our pass mark in Ge, since it lacked over a fifth of the levels and it often mistook the change from one guest to another: 30 levels were 24% of the gap off on average, and mostly too high. The tests of the method as it's run here weren't blind: the calculation, and our rules for which values count, were refined after results on those cases had been seen, though nothing was fitted to them."}, "values": {"host_band_gap_eV": 0.84, "stable_charges": [2, -2], "further_charges_may_be_stable": true, "transition_levels": [{"charges": "+2/-2", "above_valence_band_eV": 0.03, "below_conduction_band_eV": 0.81}]}}, "DD-RSH-CAM": {"method": {"name": "DD-RSH-CAM supercell at one k-point, with the atoms relaxed from where r²SCAN+rVV10 left them after a search in PBEsol, and corrected for its size, with r²SCAN+rVV10's changes of energy in a larger supercell of 95 atoms at four k-points", "program": "Our DFT code, after the semilocal runs in VASP 6.6.1, with our own scripts for the search, the relaxations and the size correction", "known_error": "As it's run here, against 16 measured levels of s and p elements on a site (13 in Si or Ge), this method was 0.10 eV off on average, or 10% of the gap (42% at worst), and mostly too high, where guessing mid-gap is 31% off. That passed our mark. It gave no value for 2 more. For impurities of all sorts it missed our pass mark in Ge, since it lacked over a fifth of the levels and it often mistook the change from one guest to another: 30 levels were 23% of the gap off on average, and mostly too high. The tests of the method as it's run here weren't blind: the calculation, and our rules for which values count, were refined after results on those cases had been seen, though nothing was fitted to them."}, "values": {"host_band_gap_eV": 0.75, "stable_charges": [0, -1, -2], "transition_levels": [{"charges": "0/-1", "rests_on": "a hydrogen-like model with r²SCAN's band mass", "above_valence_band_eV": 0.0, "below_conduction_band_eV": 0.75, "kind": "shallow acceptor"}, {"charges": "-1/-2", "rests_on": "a hydrogen-like model with r²SCAN's band mass", "above_valence_band_eV": 0.0, "below_conduction_band_eV": 0.75, "kind": "shallow acceptor"}]}}}, "agreement": "The functionals r²SCAN+rVV10, HSE06 and DD-RSH-CAM agree that this defect can turn negative (an acceptor level), but not on whether it can also turn positive (a donor level): in r²SCAN+rVV10 and DD-RSH-CAM it is stable at a charge of 0, −1 and −2; in HSE06 at +2 and −2. A level counts here however deep it is, and needn't dope the crystal. Further charges may be stable in HSE06. Of the levels that can be compared, (−1/−2) differs most: r²SCAN+rVV10 and DD-RSH-CAM make it shallow by the same hydrogen-like model, and differ by 1% of the gap. These results aren't independent: the hybrids start from r²SCAN+rVV10's structures and spins, or from each other's, and try no other charge, and r²SCAN+rVV10 takes HSE06's band edges.", "formation_energy_from_the_elements_in_mid_gap": {"about": "The guest comes from its element at 0 K, and any atom that it replaces returns to its own, so no compound limits their chemical potentials. The Fermi level is in the middle of HSE06's gap, and each method has its own lowest charge there. The elements have r²SCAN's structures and magnetic orders in each method, but for weak moments and moves worth under 0.05 eV, and any change that r²SCAN found in a larger supercell is added in each. Unless it's noted otherwise, the r²SCAN and rev-vdW-DF2 values are VASP's, shifted by our DFT code's difference from it on single points in r²SCAN. The HSE06 value comes from the same code and supercells as its levels, with no dispersion forces. The rev-vdW-DF2 value comes from single points in VASP on r²SCAN's structures and spins, at each charge within 0.5 eV of the lowest in r²SCAN. HSE06's and rev-vdW-DF2's formation energies haven't been checked against measurements.", "r²SCAN+rVV10": {"program": "VASP, shifted towards our DFT code", "charge": -2, "energy_eV": -0.68}, "HSE06": {"program": "our DFT code", "charge": -2, "energy_eV": -0.58, "by_charge_with_fermi_level_at_valence_band_top_eV": {"+2": 0.13, "−2": 0.25}}, "rev-vdW-DF2": {"program": "VASP, shifted towards our DFT code", "charge": -2, "energy_eV": -0.35}, "agreement": {"on_the_sign": "they agree", "spread_eV": 0.33, "spread_as_percent_of_the_mean_size": 61}}, "explaining_quantities": {"about": "These are for the first supercell, and the charges that came out stable, except those whose energy is only an estimate. Each functional relaxes from the last one's structure, and stops once it's predicted to gain under 8 meV more (16 in r²SCAN, after its first step), so distances may be a few hundredths of an Å off its own minimum, or still the last one's. One k-point can split bonds that should be equal, by as much as 6% for a soft centre in a narrow gap, and so a splitting of that size doesn't show a real distortion. A guest's move off its site may be false too. Orbitals are Kohn–Sham ones at the supercell's one k-point, which misses the band edges, and count from that functional's own valence-band top with no correction for the cell's charge, so they aren't transition levels. The nearest atoms needn't all be bonded.", "host_band_edges_on_r²SCAN+rVV10's_structure_with_the_mean_potentials_aligned": {"r²SCAN+rVV10": {"valence_band_top_eV": 0.0, "conduction_band_bottom_eV": 0.59}, "HSE06": {"valence_band_top_eV": -0.17, "conduction_band_bottom_eV": 0.64}}, "host_static_permittivity_in_r²SCAN_principal_values": [14.5, 81.7, 81.7], "r²SCAN+rVV10": {"moments_and_shares": "within VASP's atomic spheres", "nearest_atoms_of_the_replaced_atom_Å": {"Se": [2.84, 2.85, 2.86, 3.07, 3.07, 3.07]}, "by_charge": {"-2": {"nearest_atoms_Å": {"Se": [2.91, 2.91, 2.92, 3.06, 3.07, 3.09]}, "guest_off_its_site_Å": 0.01, "largest_move_of_a_host_atom_Å": 0.1, "the_cell's_moment_μB": 0, "highest_filled_orbital": {"eV": -0.28, "percent_on_the_guest": 0}, "lowest_empty_orbital": {"eV": 1.17, "percent_on_the_guest": 0}}}}, "HSE06": {"moments_and_shares": "Hirshfeld's and Voronoi's, in our DFT code", "nearest_atoms_of_the_replaced_atom_Å": {"Se": [2.84, 2.84, 2.85, 3.06, 3.06, 3.07]}, "by_charge": {"+2": {"nearest_atoms_Å": {"Se": [2.83, 2.92, 2.98, 2.99, 2.99, 3.15]}, "guest_off_its_site_Å": 0.43, "largest_move_of_a_host_atom_Å": 1.85, "the_cell's_moment_μB": 0, "highest_filled_orbital": {"eV": -0.28, "percent_on_the_guest": 0}, "lowest_empty_orbital": {"eV": 1.27, "percent_on_the_guest": 2}}, "-2": {"nearest_atoms_Å": {"Se": [2.92, 2.92, 2.93, 3.06, 3.08, 3.08]}, "guest_off_its_site_Å": 0.02, "largest_move_of_a_host_atom_Å": 0.11, "the_cell's_moment_μB": 0, "highest_filled_orbital": {"eV": -0.29, "percent_on_the_guest": 0}, "lowest_empty_orbital": {"eV": 1.44, "percent_on_the_guest": 0}}}}, "DD-RSH-CAM": {"moments_and_shares": "Hirshfeld's and Voronoi's, in our DFT code", "nearest_atoms_of_the_replaced_atom_Å": {"Se": [2.84, 2.84, 2.85, 3.07, 3.07, 3.07]}, "by_charge": {"-2": {"nearest_atoms_Å": {"Se": [2.92, 2.92, 2.92, 3.06, 3.08, 3.08]}, "guest_off_its_site_Å": 0.02, "largest_move_of_a_host_atom_Å": 0.1, "the_cell's_moment_μB": 0, "highest_filled_orbital": {"eV": -0.32, "percent_on_the_guest": 0}, "lowest_empty_orbital": {"eV": 1.34, "percent_on_the_guest": 0}}}}}, "structure": {"host": {"relaxed_in": "r²SCAN+rVV10", "relaxed_by": "our DFT code", "cell": {"a": 4.145, "c": 29.28}, "sites": [["Bi", "6c", 0, 0, 0.3994], ["Se", "3a", 0, 0, 0], ["Se", "6c", 0, 0, 0.2143]], "starting_structure": "a measured one from the Crystallography Open Database"}, "defect_in_r²SCAN+rVV10": {"supercell_vectors_Å": [[-10.362, 3.589, 0.0], [-4.145, -4.786, -9.76], [-6.217, -5.982, 9.76]], "the_16_nearest_atoms_from_the_guest_by_charge_Å": {"-2": [["Se", -2.12, -1.23, 1.57], ["Se", 0.0, 2.46, 1.55], ["Se", 2.15, -1.21, 1.56], ["Se", 2.07, 1.18, -1.92], ["Se", -2.09, 1.19, -1.91], ["Se", -0.02, -2.4, -1.94], ["Bi", 2.01, 3.55, 0.04], ["Bi", -4.08, -0.05, 0.06], ["Bi", 2.08, -3.51, 0.05], ["Bi", -2.02, 3.55, 0.04], ["Bi", -2.08, -3.52, 0.05], ["Bi", 4.11, -0.06, 0.04], ["Bi", 0.0, 2.38, -3.81], ["Bi", 2.07, -1.19, -3.81], ["Bi", -2.07, -1.19, -3.82], ["Se", -2.07, 1.19, 4.34]]}}}, "notes": {"on all the methods": ["Charges from +2 to −2 were calculated, in a supercell of 50 atoms whose images lie 11.0 Å apart. There, at one mean-value k-point, away from Γ, VASP relaxed 48 defect structures with PBEsol, and then, with r²SCAN+rVV10, the best at each charge that the defect held. A relaxation stops, often at its first step in the second functional, once it is predicted to gain under 4 meV more in the first or 8 meV in the second (16 after its first step), and that gain is counted. One that runs out of steps may have up to 50 meV left. The size correction (after Kumagai and Oba) uses a static permittivity of 15 to 82 by axis. Of the structures in PBEsol, 16 began from random distortions, at charges of +2 and −2, and twelve of these came to no usable end. Where PBEsol left other forms near the best there, the lowest few were relaxed in r²SCAN+rVV10 too. That stage found no clearly lower state that is counted.", "Only the nearest neighbours are listed, so longer bonds may be left out.", "Every value leaves out spin–orbit coupling, which in r²SCAN+rVV10 narrows the host's gap by 0.55 eV (91%).", "The host was relaxed with its symmetry kept. On a coarser k-mesh that both codes took, VASP's gap with the supercell's PAW files differs from our DFT code's in HSE06 by +0.001 eV (+0.1%), and in DD-RSH-CAM by +0.022 eV (+3.0%).", "DD-RSH-CAM's share of exact exchange comes from the electronic permittivity in r²SCAN, and wasn't made self-consistent. Fitted to the screening in the random-phase approximation on r²SCAN's bands, its inverse range is 1.19 Å⁻¹.", "Spin–orbit coupling closes the host's gap in r²SCAN, or nearly does, and may invert its bands, so that gap's change may understate how far the edges move.", "The search can still miss a lower structure. In 91 settled defects of a random sample, twelve further random starting structures at each charge that they held lowered the least energy at some Fermi level by over 0.1 eV in 11, in r²SCAN's first supercell. The median of those falls was 0.4 eV (17% of the gap), and the largest 1.9 eV. Counting unstable charges too, 27 of 424 states fell by over 0.1 eV. This record's values include no such further random structures.", "To scale any error here, 0.1 eV is 12% of this crystal's gap in HSE06. The tests and other runs of ours that the methods' notes cite mostly used earlier builds of the programs."], "on r²SCAN+rVV10": ["Aligned by the mean electrostatic potential, HSE06's valence-band top lies 0.17 eV below r²SCAN+rVV10's, and its conduction-band bottom 0.05 eV above r²SCAN+rVV10's, whose gap is 0.59 eV with the supercell's settings. Unless it is said below, a deep level stays put while those edges move, so its depth changes by that edge's shift.", "With r²SCAN+rVV10, VASP also relaxed the states that are stable or nearly so in a larger supercell, of 95 atoms whose images lie 14.3 Å apart, and corrected them likewise. That changed their energies by +0.55 eV at +2 and +0.16 eV at −2. In that cell they and the perfect crystal were last relaxed with four k-points in place of one, which by itself changed their energies by up to 0.21 eV. The results include those changes, while the structures are the first cell's. Any other charge takes the change of the nearest one that was repeated. Counting from the valence-band top, the first cell alone gave (0/−1) shallow, under 0.01 eV from the valence-band top by a hydrogen-like model; (−1/−2) shallow, under 0.01 eV from the valence-band top by a hydrogen-like model. A still larger cell might move the formation energy by up to as much again, either way.", "The level (0/−1) is shallow: no deeper state of its hole was found by a search that began in PBEsol, and a hydrogen-like model with a calculated band mass of 0.32 free-electron masses binds it by under 0.01 eV. The level (−1/−2) is shallow: no deeper state of its hole was found by a search that began in PBEsol, and a hydrogen-like model with a calculated band mass of 0.32 free-electron masses binds it by under 0.01 eV. No positive state was found to be stable in the gap (though the crossing (+2/−2) lies only 0.12 eV inside the valence band).", "At a charge of −2, it has 6 Se at 2.91 to 3.09 Å, where Bi had 6 Se at 2.85 to 3.08 Å.", "At a charge of +2 it or the atoms near it can rearrange, but the best such structure that was found misses being stable by 0.49 eV where it comes nearest: it has 6 Se at 2.82 to 3.13 Å, where Bi had 6 Se at 2.85 to 3.08 Å, and lies 0.4 Å off the site, and one Se atom has moved 1.8 Å off its site, and two Se have formed a bond of 2.34 Å.", "With the Fermi level at the valence-band top, the formation energy is 2.42 eV at a charge of +1. By these runs that charge is never stable, and in a larger cell the defect may not keep it.", "With the Fermi level less than 0.12 eV below the conduction-band bottom its energy is below zero, so it would form until it had pushed the Fermi level back.", "The chemical potentials rest on energies at 0 K in r²SCAN+rVV10, by our DFT code, of the elements, the host and any competing phases, each relaxed within its symmetry and searched for lower magnetic states in small cells. Those phases were picked from lists of known and predicted crystals by earlier calculations and learned potentials' estimates, so one may have been missed. Unmeasured cells that seem to be only the host with a little of the guest weren't counted.", "The potentials depend on a compound of which our lists have no measured structure. If it isn't really so stable, the defect would usually cost less."], "on HSE06": ["Our DFT code then relaxed the perfect cell and five of the defect's structures in HSE06, on the same lattice but without dispersion forces. The perfect cell's atoms moved by up to 0.03 Å, which gained 0.04 eV, and the defect's structures were given the same moves beforehand. The valence-band top and the gap of 0.84 eV are HSE06's by our DFT code for the crystal's own cell, whose atoms were relaxed likewise, but on a k-mesh and with its symmetry kept. That widened the gap by 0.03 eV.", "At each structure's end our DFT code searched for a lower electronic state, with the net spin free. The atoms were held in that search, so it can miss a state that is lower only once they have moved. For the states that count it found none more than 0.03 eV lower.", "With r²SCAN+rVV10, VASP also relaxed the states that are stable or nearly so in a larger supercell, of 95 atoms whose images lie 14.3 Å apart, and corrected them likewise. That changed their energies by +0.55 eV at +2 and +0.16 eV at −2. In that cell they and the perfect crystal were last relaxed with four k-points in place of one, which by itself changed their energies by up to 0.21 eV. HSE06 wasn't run in that cell, and its energies at those charges are given the same changes. Any other charge takes the change of the nearest one that was repeated.", "As the Fermi level rises through the gap, the defect's charge goes from +2 to −2. (+2/−2) lies 0.03 eV above the valence-band top and 0.81 eV below the conduction-band bottom. It takes more than one electron at once (negative U), and there the charge +1 lies 0.61 eV higher, 0 lies 0.05 eV higher by a hydrogen-like estimate and −1 lies 0.02 eV higher by a hydrogen-like estimate.", "Counting from the valence-band top, the study from r²SCAN+rVV10's energies, in HSE06's gap of 0.81 eV on r²SCAN's structure, has (0/−1) shallow, under 0.01 eV from the valence-band top by a hydrogen-like model; (−1/−2) shallow, under 0.01 eV from the valence-band top by a hydrogen-like model.", "At a charge of −2, it has 6 Se at 2.92 to 3.08 Å, where Bi had 6 Se at 2.84 to 3.07 Å. At a charge of +2, it has 6 Se at 2.83 to 3.15 Å, where Bi had 6 Se at 2.84 to 3.07 Å, and lies 0.4 Å off the site, and one Se atom has moved 1.8 Å off its site, and two Se have formed a bond of 2.32 Å.", "At a charge of 0 it can rearrange, but the best such structure that was found misses being stable by 0.45 eV where it comes nearest: it has 6 Se at 2.81 to 3.12 Å, where Bi had 6 Se at 2.84 to 3.07 Å, and lies 0.5 Å off the site, and 2 Se atoms have moved 0.9 Å off their sites, and two Se have formed a bond of 2.38 Å.", "In HSE06 some of the charge is in a band at a charge of −1, so that state is left out.", "The defect's own relaxation in HSE06 gained 0.06 eV at +2, 0.04 eV at +1, 0.03 eV at 0 and 0.01 eV at −2.", "That near the valence-band top, and at so high a charge, (+2/−2) may not lie in the gap at all, given the error of the correction for the cell's size.", "A charge of 0 or −1 came out stable in r²SCAN, and here its energy is only an estimate, so the level that skips it may be false.", "This Na has no valence electron left to give once the defect's charge is −2, so at +2 the further holes are on the host's atoms."], "on DD-RSH-CAM": ["Our DFT code then relaxed the perfect cell and five of the defect's structures in DD-RSH-CAM, on the same lattice but without dispersion forces. The perfect cell's atoms moved by up to 0.01 Å, which gained 0.01 eV, and the defect's structures were given the same moves beforehand. The valence-band top and the gap of 0.75 eV are DD-RSH-CAM's by our DFT code for the crystal's own cell, whose atoms were relaxed likewise, but on a k-mesh and with its symmetry kept. That widened the gap by 0.02 eV. DD-RSH-CAM's share of exact exchange falls from 100% at short range to 6% at long range, which is the inverse of the crystal's electronic permittivity, and is half way between at 0.4 Å.", "At each structure's end our DFT code searched for a lower electronic state, with the net spin free. The atoms were held in that search, so it can miss a state that is lower only once they have moved. For the states that count it found none more than 0.03 eV lower.", "With r²SCAN+rVV10, VASP also relaxed the states that are stable or nearly so in a larger supercell, of 95 atoms whose images lie 14.3 Å apart, and corrected them likewise. That changed their energies by +0.55 eV at +2 and +0.16 eV at −2. In that cell they and the perfect crystal were last relaxed with four k-points in place of one, which by itself changed their energies by up to 0.21 eV. DD-RSH-CAM wasn't run in that cell, and its energies at those charges are given the same changes. Any other charge takes the change of the nearest one that was repeated.", "As the Fermi level rises through the gap, the defect's charge goes from 0 to −1, then −2. (0/−1) is shallow: no deeper state of its hole was found, and a hydrogen-like model with a calculated band mass of 0.32 free-electron masses binds it by under 0.01 eV. (−1/−2) is shallow: no deeper state of its hole was found, and a hydrogen-like model with a calculated band mass of 0.32 free-electron masses binds it by under 0.01 eV. No positive state was found to be stable in the gap (though the crossing (+2/−2) lies only 0.06 eV inside the valence band).", "Counting from the valence-band top, the study from r²SCAN+rVV10's energies, in HSE06's gap of 0.8 eV, has (0/−1) shallow, under 0.01 eV from the valence-band top by a hydrogen-like model; (−1/−2) shallow, under 0.01 eV from the valence-band top by a hydrogen-like model.", "At a charge of −2, it has 6 Se at 2.92 to 3.08 Å, where Bi had 6 Se at 2.85 to 3.08 Å.", "At a charge of +2 it can rearrange, but the best such structure that was found misses being stable by 0.25 eV where it comes nearest: it has 6 Se at 2.83 to 3.15 Å, where Bi had 6 Se at 2.85 to 3.08 Å, and lies 0.4 Å off the site, and one Se atom has moved 1.8 Å off its site, and two Se have formed a bond of 2.32 Å.", "In DD-RSH-CAM some of the charge is in a band at a charge of −1, so that state is left out.", "The defect's own relaxation in DD-RSH-CAM gained 0.03 eV at +2, 0.03 eV at +1, 0.02 eV at 0 and 0.01 eV at −2.", "These further numbers aren't settled. A state at a charge of −1 isn't counted, since some of the charge is in a band. If it is counted, then by DD-RSH-CAM's own states, at +2, +1, 0, −1 and −2, (−1/−2) lies 0.16 eV inside the valence band. The energy of so spread a hole depends on the cell. At its one k-point, the perfect crystal's highest filled level lies 0.35 eV below the valence-band top, and the hole gains up to 0.11 eV by exchange with itself.", "A shallow level's depth isn't the hybrid's own, since the model takes the mass and permittivity that the study in r²SCAN used."]}, "run_times": ["HSE06 single point, with a search for lower states, in our DFT code (50 atoms): 296 s on 8 vCPUs (Intel Xeon).", "HSE06 relaxation, with a search for lower states, in our DFT code, 6 runs (50 atoms): 266 to 1,111 s each on 8 vCPUs (AMD EPYC, Intel Xeon).", "HSE06 band edges of the host in our DFT code (5 atoms): 5 s on 16 vCPUs (AMD EPYC).", "HSE06 relaxation of the host's own cell in our DFT code (5 atoms): 45 s on 8 vCPUs (Intel Xeon).", "HSE06 band edges of the host in our DFT code (5 atoms): 14 s on 8 vCPUs (AMD EPYC).", "DD-RSH-CAM single point, with a search for lower states, in our DFT code (50 atoms): 1,122 s on 8 vCPUs (Intel Xeon).", "DD-RSH-CAM relaxation, with a search for lower states, in our DFT code, 6 runs (50 atoms): 304 to 1,603 s each on 8 vCPUs (AMD EPYC, Intel Xeon).", "DD-RSH-CAM band edges of the host in our DFT code, 2 runs (5 atoms): 8 to 17 s each on 16 vCPUs (AMD EPYC, Intel Xeon).", "DD-RSH-CAM relaxation of the host's own cell in our DFT code (5 atoms): 32 s on 8 vCPUs (AMD EPYC).", "HSE06 single point of a reference in our DFT code, 2 runs (1 to 2 atoms): 14 to 16 s each on 8 vCPUs (AMD EPYC).", "r²SCAN+rVV10 single point, with a search for lower states, in our DFT code, 2 runs (50 atoms): 45 to 200 s each on 8 vCPUs (AMD EPYC, Intel Xeon).", "r²SCAN+rVV10 single point of a reference in our DFT code, 2 runs (1 to 2 atoms): 5 to 14 s each on 8 vCPUs (Intel Xeon)."]}